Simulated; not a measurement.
{"property": "adsorption energy", "adsorbate": "ZrCp(NMe2)3", "adsorbate_name": "(cyclopentadienyl)tris(dimethylamido)zirconium", "adsorbate_formula": "C11H23N3Zr", "surface": "bare wurtzite ZnO(10-10)", "series": ["Adsorption of compounds of Zr on bare wurtzite ZnO(10-10), changing the ligands", "Adsorption of ZrCp(NMe2)3 on the bare nonpolar faces of hexagonal semiconductors, changing the compound", "Adsorption of ZrCp(NMe2)3 on bare oxides, changing the oxide", "Adsorption of ZrCp(NMe2)3 on wurtzite ZnO(10-10), changing how the surface is ended"], "definition": "The energy of the slab with one adsorbate, less those of the relaxed clean slab and the free adsorbate, so that a negative one means binding. It has no zero-point, thermal or spin–orbit term.", "method": "Plane-wave PAW DFT, with a dipole correction and Gaussian smearing of 0.01 eV, extrapolated to none. r²SCAN+rVV10 relaxed the slabs at a cutoff of 570 eV with the Γ point. rev-vdW-DF2, RPBE-D3, HSE06-D3 and ωB97M-V are self-consistent single points on those structures, at 510 eV (570 for ωB97M-V). D3 is the dftd3 library's, with zero damping for RPBE and Becke–Johnson damping for HSE06. The free adsorbate is in a box, at Γ, relaxed from a conformer that the learned potential OrbMol chose. The DFT code's cutoffs are the middle of a smooth edge, and its single points have its search for lower electronic states. The slab's runs have no spin, and that with the adsorbate was tested for a magnetic state.", "slab": "The slab was cut from the bulk crystal, with 4 bilayers, of which the lowest 2 are held. Its back is bare and relaxed. Its pattern was then repeated in a wider cell. Its cell has 88 Zn and 88 O, and one adsorbate on one side, which is 0.54 per nm².", "search": "The learned potential PET-MAD with D3 and another learned potential proposed poses from 240 starts and 48 further moves. DFT took a few steps in 14 trials, and went on to relax 3. The search was for the whole molecule, and didn't look for its reactions, whose products may lie much lower. A further search with PET-MAD, from 80 more starts, let the molecule's ligands slip on its metal, and DFT's trials include its best whole poses. Starts were put in contact, so a barrier may lie between the gas and a structure here.", "known_errors": "Against 25 measured energies of small molecules on bare MgO, TiO₂ and ZnO, r²SCAN+rVV10 passed our check. It missed them by 0.12 eV on average (20% of their mean), always binding too strongly, and changes between like cases by 0.08 eV (23%). The other methods' errors in the energies were 9% in rev-vdW-DF2, 17% in RPBE-D3, 24% in HSE06-D3 and 19% in ωB97M-V. None of those adsorbates had Zr, so this case counts as unchecked. In 76 adsorptions of molecules on silicon and, less often, its oxide and nitride, mostly weak ones, the mean differences from our values corrected to CCSD(T) were 8% (0.05 eV) for r²SCAN+rVV10, 10% for rev-vdW-DF2, 12% for ωB97M-V, 15% for RPBE-D3 and 17% for HSE06-D3. In 70 random cases, two searches that were at least as thorough as this one differed by over 0.05 eV in five (by up to 1.2 eV, or about 50%), and in a sixth only one of them found a minimum with the molecule whole. So a lower structure is missed in a few per cent or more. In 25 cases, 1.3 to 2 times the area moved the energy by 0.02 eV on average (1%), and 0.19 at most. In 27 cases on nine crystalline faces, a slab half as thick again moved it by 0.01 eV on average (1%) and 0.08 at most, but on rutile TiO₂(110) the thickness moved it by up to 0.3 eV (12%).", "doubts": ["Some of these results are doubtful; see the notes after them."], "adsorption_energy_eV": {"r²SCAN+rVV10": -3.18, "rev-vdW-DF2": -2.63, "RPBE-D3": -3.03, "HSE06-D3": -3.18, "ωB97M-V": -3.31}, "agreement": "The 5 functionals agree on the sign. They span 0.68 eV, or 21% of r²SCAN+rVV10's value.", "in_r²SCAN+rVV10": {"geometry": {"about": "A bond here is a distance within 0.4 Å of the sum of two covalent radii, or 0.3 Å with H.", "binding": "Its Zr is bonded to 1 O of the surface; 2 of its N are each bonded to 1 Zn of the surface.", "bonds_to_the_surface": {"adsorbate Zr (which had bonds to 5 C and 3 N) to surface O (which had bonds to 3 Zn)": {"ang": [2.16], "bond_index_ICOBI": [0.62]}, "adsorbate N (which had bonds to 2 C and 1 Zr) to surface Zn (which had bonds to 3 O)": {"ang": [1.98, 2.03], "bond_index_ICOBI": [0.31, 0.3]}}, "height_of_its_lowest_N_over_the_outermost_O_ang": 1.96, "its_most_changed_bonds_free_and_adsorbed_ang": {"Zr–N": [[2.061, 2.456], [2.073, 2.426], [2.061, 2.047]], "Zr–C": [[2.561, 2.485], [2.585, 2.624], [2.588, 2.559], [2.536, 2.516]], "C–N": [[1.445, 1.478], [1.446, 1.475], [1.444, 1.469], [1.446, 1.471]]}, "largest_move_in_the_slab_but_for_H_ang": {"Zn": 0.51}, "shortest_distance_to_its_periodic_images_ang": 6.5}, "parts_of_the_energy_eV": {"straining_the_slab": 1.13, "straining_the_adsorbate": 2.95, "joining_the_two_in_those_shapes": -7.26}, "rVV10's_term_within_the_whole_eV": -0.98, "bader_charges_e": {"net_on_the_adsorbate's_atoms": 0.23, "at_its_closest_bonds_before_and_after": {"adsorbate Zr (which had bonds to 5 C and 3 N)": [2.31, 2.35], "surface O (which had bonds to 3 Zn)": [-1.24, -1.32], "adsorbate N (which had bonds to 2 C and 1 Zr)": [-1.24, -1.2], "surface Zn (which had bonds to 3 O)": [1.24, 1.25]}}, "dipole_of_the_free_adsorbate_debye": 0.41, "shift_of_the_vacuum_level_on_adsorption_eV": -0.78, "other_relaxed_structures": [{"binding": "Its Zr is bonded to 1 O of the surface; 2 of its N are each bonded to 1 Zn of the surface.", "closest_bonds": ["adsorbate Zr (which had bonds to 5 C and 3 N) to surface O (which had bonds to 3 Zn), 2.12 Å", "adsorbate N (which had bonds to 2 C and 1 Zr) to surface Zn (which had bonds to 3 O), 1.98 Å"], "energy_from_the_same_zero_eV": -3.14}, {"binding": "Its Zr is bonded to 1 O of the surface; 1 of its N is bonded to 1 Zn of the surface; 2 of its C are each bonded to 1 Zn of the surface. Within the adsorbate 3 Zr–C bonds opened.", "closest_bonds": ["adsorbate Zr (which had bonds to 5 C and 3 N) to surface O (which had bonds to 3 Zn), 2.07 Å", "adsorbate N (which had bonds to 2 C and 1 Zr) to surface Zn (which had bonds to 3 O), 2.04 Å"], "energy_from_the_same_zero_eV": -2.88}], "structure": {"about": "In Å, from the slab's nearest atom, with z along the outward normal.", "cell_ang": [[14.2, 0.0, 0.0], [-4.99, 12.984, 0.0], [0.0, 0.0, 33.0]], "adsorbate": ["Zr -1.50 -1.65 2.36", "C -1.64 -3.46 4.17", "C -0.64 -2.60 4.66", "C 0.44 -2.63 3.76", "C 0.14 -3.53 2.72", "C -1.16 -4.04 2.96", "H -2.59 -3.65 4.63", "H -0.70 -1.99 5.55", "H 1.36 -2.09 3.88", "H 0.73 -3.76 1.85", "H -1.68 -4.76 2.35", "C -2.89 0.81 3.00", "N -2.43 -0.40 3.68", "C -2.87 -0.37 5.05", "H -3.98 0.92 3.06", "H -2.43 1.71 3.43", "H -2.66 0.79 1.93", "H -3.95 -0.15 5.11", "H -2.36 0.41 5.63", "H -2.71 -1.33 5.55", "C -4.62 -1.52 1.92", "N -3.67 -2.63 1.88", "C -4.29 -3.66 2.73", "H -5.63 -1.85 1.60", "H -4.76 -1.16 2.95", "H -4.30 -0.66 1.32", "H -5.27 -3.95 2.33", "H -3.70 -4.57 2.78", "H -4.45 -3.29 3.76", "C 0.21 1.29 2.53", "N 0.33 -0.07 1.95", "C 1.74 -0.45 2.12", "H 1.05 1.92 2.20", "H 0.21 1.26 3.63", "H -0.70 1.78 2.20", "H 2.41 0.23 1.57", "H 2.05 -0.40 3.17", "H 1.92 -1.47 1.77"], "nearest_atoms_of_the_slab": ["Zn 0.00 0.00 0.00", "O 0.80 -3.63 -0.17", "Zn -3.79 -3.47 0.04", "O -1.51 -1.39 0.22", "Zn -6.06 -1.31 -0.47", "O -3.58 1.02 -0.11", "Zn 2.13 -2.39 -0.50", "O -7.42 -2.53 -0.13", "O 2.38 2.21 -0.08", "O -5.15 -4.81 -0.12", "Zn 2.99 0.61 -0.95", "Zn -2.95 -0.60 -0.94", "O -4.37 -1.91 -1.11", "O 4.54 -0.17 -0.11", "Zn -2.28 2.29 -0.48", "O 1.50 -0.69 -1.07", "Zn -1.73 -5.96 -0.45", "O -0.60 1.56 -1.01", "Zn 1.43 -5.27 -0.94", "Zn 0.81 2.95 -0.90", "Zn -0.80 -2.89 -0.92", "Zn -5.16 1.77 -0.91", "O -2.24 -4.21 -0.99", "O -6.60 0.45 -1.05", "Zn -6.70 -4.11 -0.92", "O 0.17 4.56 -0.09", "O -3.01 -7.23 -0.08", "O 2.97 -6.02 -0.09"]}}, "orbital_levels_from_the_vacuum_eV": {"about": "A thin slab's edges differ from a thick crystal's, and may be those of either face. An empty level within 1.2 eV of the vacuum is left out.", "r²SCAN+rVV10": {"clean_slab_over_the_whole_zone": {"highest_filled": -5.9, "lowest_empty": -4.64}, "free_adsorbate": {"highest_filled": -4.51}, "with_the_adsorbate_on_the_mesh": {"highest_filled": -5.07, "lowest_empty": -3.85, "shares_of_those_on_the_adsorbate": [0.79, 0.02]}}, "HSE06": {"clean_slab_over_the_whole_zone": {"highest_filled": -6.7, "lowest_empty": -4.16}, "free_adsorbate": {"highest_filled": -5.11}, "with_the_adsorbate_on_the_mesh": {"highest_filled": -5.65, "lowest_empty": -3.42, "shares_of_those_on_the_adsorbate": [0.86, 0.02]}}}, "notes_on_the_results": {"doubts": ["It counts as whole, but has 1 Zr–N bond stretched by over 18%, and so has gone part of the way to a reaction."]}, "runs_below": "They are those on the slab with its adsorbate, and any that ran out of memory. The references' had like inputs, and are left out with their warnings. The first steps were stopped after six on purpose, which the DFT code can call a failure.", "run_times": ["run in the DFT code that needed more memory: 65 s on 8 vCPUs (AMD EPYC).", "relaxations with a learned potential, and not DFT (214 atoms): 44 s on one shared H100.", "search for poses with the learned potential PET-MAD-S 1.6.0 and D3, 2 runs (214 atoms): 2,521 to 2,824 s each on 16 vCPUs (Intel Xeon).", "r²SCAN+rVV10 first steps from several poses in the DFT code, 4 runs (214 atoms): 454 to 2,084 s each on 8 vCPUs (AMD EPYC, Intel Xeon).", "r²SCAN+rVV10 relaxation, 4 runs (214 atoms): 867 to 1,587 s each on 8 vCPUs (Intel Xeon).", "r²SCAN+rVV10 single point, 3 runs (214 atoms): 216 to 362 s each on 16 vCPUs (AMD EPYC).", "rev-vdW-DF2 and RPBE single points (214 atoms): 162 s on 8 vCPUs (Intel Xeon).", "HSE06 single point (214 atoms): 508 s on 16 vCPUs (AMD EPYC).", "ωB97M-V single point (214 atoms): 1,987 s on 16 vCPUs (AMD EPYC)."]}